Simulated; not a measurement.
{"formula": "NaCu2AmF8", "space_group": "I422", "property": "refractive index and optical absorption", "method": {"name": "r²SCAN by independent particles, moved to HSE06's gap, without excitons, local fields, phonons or spin–orbit coupling", "program": "dft", "known_error": "In our test on PbTe, whose gap spin–orbit coupling nearly closes, this method falsely made it a solar cell of 28% efficiency."}, "notes": ["Spin–orbit coupling, which is left out, splits a partly filled f shell, and may change the gap and this spectrum markedly.", "The onsets share the error of HSE06's gap. We have no test on such magnets, and in our tests on four magnetic dioxides of actinides HSE06 missed the measured gap by 0.3 eV on average.", "Coordinates of k are in the reciprocal axes of the conventional cell.", "The remaining notes are on the crystal's structure and ground state.", "Nearly all the compounds of Am from which the hull is built are copies of like elements' compounds, so a missing competing phase is likelier than usual.", "A partly filled 5f shell has several states in r²SCAN, and a calculation can end in one that is up to 0.1 eV per atom above the lowest, with another gap and another ranking of the magnetic orders. In our tests against measurement, r²SCAN bound trivalent americium too weakly, by about 0.8 eV for each Am atom, and tetravalent by 0.4. So it can make americium divalent where it really isn't.", "The ground state's moments on americium are the spins alone, without the orbital moments that spin–orbit coupling brings. In trivalent americium, the usual kind, the orbital moment cancels the spin, so americium may really have no moment.", "r²SCAN puts the filled 5f levels of americium too high and the empty ones too low, so the real gap may be much wider than r²SCAN's, as it was by 1.5 to 2 eV in our tests of three dioxides.", "The ground state's two gaps alone don't show whether spin–orbit coupling has inverted the bands.", "With spin–orbit coupling a gap in r²SCAN is usually too narrow, unless the bands are inverted, so it needn't be nearer the real one than the gap without.", "r²SCAN can choose the wrong magnetic order, or give one to a crystal that really has none."], "caution": "Some of these results are doubtful; see the notes after them.", "structure": {"cell": {"a": 5.429, "c": 10.436}, "sites": [["Na", "2a", 0, 0, 0], ["Cu", "4d", 0, 0.5, 0.25], ["Am", "2b", 0, 0, 0.5], ["F", "16k", 0.1751, 0.3176, 0.624]], "relaxed_in": "r²SCAN", "starting_structure": "a calculated one, made by putting other elements into a structure from the Materials Project or the Crystallography Open Database, with its cell estimated from like compounds, by learned potentials and a fit to DFT's volumes"}, "values": {"refractive_index_at_long_wavelengths": 1.63, "electronic_permittivity": 2.64, "refractive_index_at_589_nm": 1.68, "refractive_index_at_589_nm_by_polarisation": {"across c": 1.64, "along c": 1.76}, "birefringence_at_long_wavelengths": 0.081, "birefringence_at_589_nm": 0.117, "abbe_number": 10, "onset_of_direct_absorption_at_1_per_μm_eV": 3.27, "onset_above_band_gap_eV": 0.02, "onset_of_direct_absorption_at_10_per_μm_eV": 3.29, "direct_absorption_at_589_nm_per_μm": 0, "efficiency_of_an_ideal_solar_cell_0.5_μm_thick_by_direct_absorption_percent": 2.4}, "ground_state": {"method": "r²SCAN", "program": "dft", "energy_above_hull_meV_per_atom": 0, "magnetic_order": "ferrimagnetic"}, "notes_on_the_results": {"notes": ["Spin–orbit coupling takes much of r²SCAN's gap, so this spectrum, which lacks it, may be far from the real one.", "Every transition is moved up by 2.67 eV, which makes the least direct gap 3.27 eV, as in HSE06. That is also its band gap, to within 0.02 eV.", "The transition across r²SCAN's least direct gap, at the zone-boundary point k = (0.5, 0.5, 0.5), is weak: its Kane energy 2|p|²/m is 0.03 eV, as a mean over polarisations (0.01 across c and 0.07 along c). That is summed over the 3 transitions within about 0.03 eV of the lowest. No transition at that point up to 3.0 eV higher has a mean Kane energy of 1 eV. But absorption is strong just above that gap, so the transition across the least direct gap doesn't describe the edge.", "Up to 10 eV, the mean ε₂, smoothed by 0.1 eV, has peaks of 3.3 at 3.5 eV, 0.17 at 5.4 eV and 1.3 at 9.4 eV.", "The shift exceeds the gap that it corrects, so the strength of the absorption near the edge is uncertain. Where that absorption is strong, the index is uncertain too, even at long wavelengths. In a magnet one shift for all transitions is crude, and those within an ion's own shell, which colour many such crystals, are missing. With Am, spin–orbit coupling could lower the edge by anything from almost nothing to about 1.2 eV, and no value from this spectrum is corrected for that. If p, d or f levels of Am form a band edge, spin–orbit coupling mixes them, which can brighten a weak or forbidden transition, though not one that parity forbids. r²SCAN misplaces the f levels of Am, so the transitions from or to them are unreliable."]}, "run_times": {"this_property": ["HSE06 single point with band energies, 2 runs (12 atoms, 75 k-points, bands at 5 k-points, spin-polarised): 83 s to 3.7 min each on 16 vCPUs.", "PBEsol+U single point, 2 runs (12 atoms, 16 k-points, spin-polarised): 13 to 19 s each on 4 vCPUs (Intel Xeon).", "PBEsol+U search for the lowest filling of the orbitals (12 atoms, 16 k-points, spin-polarised, light settings): 40 s on 4 vCPUs (Intel Xeon).", "r²SCAN single point with independent-particle optics, 2 runs (12 atoms, 256 k-points, spin-polarised): 2.6 min (1 k-point for the optics, 28 empty bands) and 10 min (47 empty bands, k·p interpolation between the k-points) on 4 vCPUs (Intel Xeon).", "Together these used 2.3 vCPU-hours."]}}